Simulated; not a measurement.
{"formula": "Ag2PbSnBr6", "space_group": "R-3", "property": "effective masses", "method": {"name": "r²SCAN+rVV10 without spin–orbit coupling or phonons, as the bare bands' conductivity masses, averaged over each edge's carriers at 300 K", "program": "The DFT code and BoltzTraP2 26.3.1", "known_error": "Without spin–orbit coupling, masses in compounds of Tl, Pb, Bi, Po or At can be far off, and in our tests on two lead chalcogenides were about four times the measured ones or more."}, "notes": ["A carrier's mass is the harmonic mean over directions.", "The distance to the next band is the least at one k-point, among the states within 0.1 eV of the edge.", "Spin–orbit coupling on its heavy atoms can change the masses markedly.", "Coordinates of k are in the reciprocal axes of the conventional cell.", "The remaining notes are on the crystal's structure and ground state.", "r²SCAN+rVV10 puts Cu's and Ag's filled d levels too high, so such a compound's gap is typically 1 to 2 eV too narrow, and can close.", "With spin–orbit coupling a gap in r²SCAN+rVV10 is usually too narrow, so it needn't be nearer the real one than the gap without."], "caution": "Some of these results are doubtful; see the notes after them.", "values": {"electron_mass_mₑ": 0.59, "electron_masses_by_direction_mₑ": {"in the ab plane": 0.54, "along c": 0.73}, "electron_density_of_states_mass_mₑ": 1.5, "effective_density_of_conduction_states_at_300_K_per_cm3": 4.8e+19, "conduction_bottom_at": "zone-boundary point k = (0, 0.5, 1)", "distance_to_the_next_conduction_band_eV": 0.47, "hole_mass_mₑ": 0.49, "hole_masses_by_direction_mₑ": {"in the ab plane": 0.54, "along c": 0.42}, "hole_density_of_states_mass_mₑ": 0.46, "effective_density_of_valence_states_at_300_K_per_cm3": 7.8e+18, "valence_top_at": "Γ", "distance_to_the_next_valence_band_eV": 0.61}, "structure": {"cell": {"a": 7.183, "c": 20.799}, "sites": [["Ag", "6c", 0, 0, 0.3315], ["Pb", "3a", 0, 0, 0], ["Sn", "3b", 0, 0, 0.5], ["Br", "18f", 0.0038, 0.3498, 0.9189]], "relaxed_in": "r²SCAN+rVV10", "starting_structure": "a calculated one from the Alexandria database"}, "ground_state": {"method": "r²SCAN+rVV10", "program": "dft", "energy_above_hull_meV_per_atom": 43, "magnetic_order": "none"}, "notes_on_the_results": {"notes": ["With spin–orbit coupling the conduction bottom is at Γ, so the electrons' masses may differ from these.", "The remaining notes are on the crystal's structure and ground state.", "The crystal's relaxation moved far from the starting structure.", "The crystal's relaxation began in space group R3 with 10 atoms in the primitive cell, and ended within 0.03 Å of the higher symmetry of space group R-3."]}, "run_times": {"this_property": ["r²SCAN+rVV10 single point with band energies (10 atoms, 50 k-points, bands at 35 k-points): 22 s on 4 vCPUs (Intel Xeon).", "r²SCAN+rVV10 single point with band energies, 5 runs (10 atoms, 50 k-points): from 4 s (bands at 43 k-points) to 43 s (bands at 320 k-points) on 16 vCPUs, summing to 1.7 min.", "BoltzTraP2, band interpolation and Boltzmann transport (10 atoms, 4 bands, 570 irreducible k-points): 19 s on 4 vCPUs (AMD EPYC).", "Together these used 30 vCPU-minutes."]}}